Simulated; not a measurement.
{"series": "Knocking atoms off Si(111), with one H on each top Si atom, then modified (H replaced by Br: 6 in the cell, or 5.2 per nm²), along the normal", "what_changes": "the kicked atoms", "about": "These values are gathered from the members' own records, and the series may have further members that aren't given here. A pair of members is compared in the methods that have both. The methods disagree on it if two put it in opposite orders, each by more than any stated margin, and it's otherwise too close to tell if one is within that margin. Signs are counted likewise. A percentage is null where the mean size is within the margin. Agreement between methods doesn't show that they're right.", "quantities": [{"quantity": "the least kick that takes it off, in eV", "methods_and_checks": ["Molecular dynamics in r²SCAN in VASP, on few k-points, with each threshold found to within 3%. Where surfaces are compared, each has one site, chosen for its few bonds to the host, and beside a foreign atom if any is. It needn't be the easiest site. A group's atoms all get the same velocity, and the threshold for a recoil of just one of them could be quite different. A sample was searched again in other functionals. Three thresholds in r²SCAN were checked against electron-beam damage. A threshold's largest part is the energy to free an atom, which was checked by 24 elements' cohesive energies, without zero-point or spin–orbit terms. In r²SCAN those are a mean of 0.36 eV (6%) off, and the differences between elements 0.51 eV (25%), of which 94% have the right sign. The three thresholds meet the marks that were set beforehand, but those differences miss theirs, of 20%, so a comparison between elemental solids is rough."], "members": [{"member": "Br from atom 66, with 1 bond to Si", "r²SCAN": 4.65}, {"member": "SiBr from atom 56, with 3 bonds to Si", "note": "Si leaves. A weaker kick tears the group apart, so this doesn't show how strongly its leading atom is held. Its own record lists doubts.", "r²SCAN": 16.0}]}, {"quantity": "the frozen removal energy, in eV", "methods_and_checks": ["In VASP, on few k-points. The energy to take the kicked atoms far away with every atom frozen, theirs and the slab's, as single points on the r²SCAN structure. The slab and the free atoms are each neutral, and each the lowest that a few starting spins led to. The other methods start from r²SCAN's electronic states, and only rVV10 has long-range dispersion. Nothing relaxes, so it's more than a desorption energy. It can't be measured."], "members": [{"member": "Br from atom 66, with 1 bond to Si", "r²SCAN": 3.55, "r²SCAN+rVV10": 3.71, "PBEsol": 3.76, "RPBE": 3.11, "HSE06": 3.46}, {"member": "SiBr from atom 56, with 3 bonds to Si", "note": "Its own record lists doubts.", "r²SCAN": 6.15, "r²SCAN+rVV10": 6.46, "PBEsol": 5.98, "RPBE": 5.06, "HSE06": 6.23}], "agreement": {"margin": 0.1, "all methods": {"on_each_member's_sign": {"agree": 2, "disagree": 0}, "on_each_pair's_order": {"agree": 1, "disagree": 0}}, "r²SCAN+rVV10 against r²SCAN": {"on_each_member's_sign": {"agree": 2, "disagree": 0}, "on_each_pair's_order": {"agree": 1, "disagree": 0}, "mean_difference": 0.235, "mean_absolute_difference_as_percent_of_the_mean_size": 4.8, "mean_absolute_difference_in_changes_between_members_as_percent_of_their_mean_size": 5.8}, "PBEsol against r²SCAN": {"on_each_member's_sign": {"agree": 2, "disagree": 0}, "on_each_pair's_order": {"agree": 1, "disagree": 0}, "mean_difference": 0.02, "mean_absolute_difference_as_percent_of_the_mean_size": 3.9, "mean_absolute_difference_in_changes_between_members_as_percent_of_their_mean_size": 14.6}, "RPBE against r²SCAN": {"on_each_member's_sign": {"agree": 2, "disagree": 0}, "on_each_pair's_order": {"agree": 1, "disagree": 0}, "mean_difference": -0.765, "mean_absolute_difference_as_percent_of_the_mean_size": 15.8, "mean_absolute_difference_in_changes_between_members_as_percent_of_their_mean_size": 25.0}, "HSE06 against r²SCAN": {"on_each_member's_sign": {"agree": 2, "disagree": 0}, "on_each_pair's_order": {"agree": 1, "disagree": 0}, "mean_difference": -0.005, "mean_absolute_difference_as_percent_of_the_mean_size": 1.8, "mean_absolute_difference_in_changes_between_members_as_percent_of_their_mean_size": 6.5}}}]}